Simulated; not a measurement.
{"formula": "MnFeS3", "space_group": "P2_1/m", "property": "refractive index and optical absorption", "method": {"name": "r²SCAN by independent particles, moved to HSE06's gap, without excitons, local fields, phonons or spin–orbit coupling", "program": "dft", "known_error": "Our tests don't cover a spectrum that fails its checks."}, "notes": ["HSE06 can open a false gap in a magnetic chalcogenide, pnictide or intermetallic compound of V, Cr, Fe, Co or Ni that is really a metal, or make a real gap far too wide: in one of our tests three times the measured one.", "The remaining notes are on the crystal's structure and ground state.", "r²SCAN's large moments can open a gap in a chalcogenide or pnictide of Fe, Co or Ni that is really a metal, as FeSe is, though a real gap may also be over twice as wide.", "r²SCAN can choose the wrong magnetic order, or give one to a crystal that really has none."], "caution": "Some of these results are doubtful; see the notes after them.", "structure": {"cell": {"a": 6.081, "b": 3.4, "c": 8.438, "beta": 100.87}, "sites": [["Mn", "2e", 0.1247, 0.25, 0.1644], ["Fe", "2e", 0.3006, 0.25, 0.5203], ["S", "2e", 0.5097, 0.25, 0.318], ["S", "2e", 0.7714, 0.25, -0.0009], ["S", "2e", 0.9642, 0.25, 0.6559]], "relaxed_in": "r²SCAN", "starting_structure": "a calculated one from the Alexandria database"}, "values": {"refractive_index_at_589_nm": null, "onset_of_direct_absorption_at_1_per_μm_eV": null}, "ground_state": {"method": "r²SCAN", "program": "dft", "energy_above_hull_meV_per_atom": 122, "magnetic_order": "antiferromagnetic"}, "notes_on_the_results": {"notes": ["The unshifted direct gap is under 0.15 eV. The dipoles grow as one over that gap, and a shift doesn't shrink them, so the absorption near the edge can be far too high. So none of the figures in these notes is given as a value.", "Optical spectrum by independent particles, in the DFT code with r²SCAN, without excitons, local fields, phonons or spin–orbit coupling. Every transition is moved up by 0.21 eV, which makes the least direct gap 0.35 eV, as in HSE06. The band gap in HSE06 is 0.13 eV, and without phonons nothing is absorbed between the two.", "The transition across r²SCAN's least direct gap is weak: its Kane energy 2|p|²/m is 0.01 eV, as a mean over polarisations. No transition at that point up to 3.0 eV higher has a mean Kane energy of 1 eV.", "Averaged over polarisations, absorption reaches 1 per μm (10⁴ cm⁻¹) at 0.35 eV, which is 0.23 eV above the band gap of 0.13 eV, and 10 per μm at 0.51 eV. At 589 nm (2.10 eV) it is 49 per μm.", "The polarisations' onsets lie close together: their spread, from where one reaches 1 per μm to where all do, is 0.04 eV.", "Up to 7 eV, the mean ε₂, smoothed by 0.1 eV, has a peak of 35 at 0.8 eV.", "With the ions held, the mean permittivity is 36.13 in the static limit, for a long-wave index of 6.01 and a birefringence of 1.683. At 589 nm the mean refractive index is 2.70 (2.58 at 23° from c, 2.60 at 12° from a and 2.96 along b), with a birefringence of 0.374. That photon's energy lies above the direct gap, so the index there is the real part of a complex one, and can change fast with the wavelength. The mean index doesn't rise from 656 nm to 486, where it is 2.96 and 2.62, so it has no Abbe number.", "Sunlight (AM1.5G) offers 69.0 mA/cm² above the band gap of 0.13 eV, of which a film 500 nm thick on a mirror, with no reflection at its front, absorbs 67.6 by direct transitions. With only the radiative loss of a perfect absorber with that gap, the film's efficiency would be 0.3%.", "The shift exceeds the gap that it corrects, so the strength of the absorption near the edge is uncertain. In a magnet one shift for all transitions is crude, and those within an ion's own shell, which colour many such crystals, are missing."]}, "run_times": {"this_property": ["HSE06 single point with band energies, 4 runs (20 atoms, 30 k-points, spin-polarised): from 1.8 min (bands at 16 k-points) to 2.1 min (bands at 17 k-points) on 16 vCPUs (Intel Xeon), summing to 8.0 min.", "PBEsol+U single point, 6 runs (20 atoms, 15 k-points, spin-polarised): 13 to 33 s each on 4 vCPUs (Intel Xeon), summing to 2.0 min.", "PBEsol+U search for the lowest filling of the orbitals (20 atoms, 15 k-points, spin-polarised, light settings): 1.8 min on 4 vCPUs (Intel Xeon).", "r²SCAN single point with independent-particle optics (20 atoms, 120 k-points, 207 bands, k·p interpolation between the k-points, spin-polarised): 2.3 min on 16 vCPUs (Intel Xeon).", "r²SCAN single point with independent-particle optics (20 atoms, 120 k-points, 1 k-point for the optics, 64 empty bands, spin-polarised): 64 s on 16 vCPUs (Intel Xeon).", "Together these used 3.3 vCPU-hours."]}}